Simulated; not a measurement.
{"material": "amorphous SiO₂/largely crystalline HfO₂ with an oxide layer of 50% Lu and 50% Tl", "family": "dipole layers between amorphous silica and largely crystalline hafnia", "design": {"dopant": "Tl", "codopant": "Lu", "share": 50}, "added_cations_1e14_per_cm2": {"Lu": 3.63, "Tl": 3.63}, "method": "Learned potentials made this structure. NEP89 quenched the two films, and PET-MAD relaxed them, and then, with every mass set to 25 u, melted the middle of the stack at 5000 K, held it at 3200 K for 4.5 ps, cooled it to 1400 K in 9 ps and then to 100 K, and relaxed it. r²SCAN at 500 eV (PAW, Γ point, dipole correction) then relaxed it for up to 12 steps, towards 0.12 eV/Å. Atoms tagged 0 stayed where the potentials put them, and those tagged 2 moved as one body. The undoped stacks' and crystalline oxides' values were calculated beforehand in the DFT code, with the same PAW files. A threshold shift is the vacuum step of a blank, which is the same stack with a layer of HfO₂, less this stack's.", "check_against_measurements": "This method missed its check: for six elements, differences between mean shifts were 0.32 V off, where 0.25 was allowed and predicting no change gives 0.44. That supports a large change's direction, and not its size. The other quantities are unchecked. No measured shift was compared for Lu. No measured shift was compared for Tl.", "limits": "There is no silicon channel, gate metal or fixed charge, and the layer was put at the interface by hand. The potentials have no explicit long-range electrostatics. PET-MAD's energies favour large dipoles more than r²SCAN's do, so it probably exaggerates differences between layers. The slab's free faces can set its gap. The melt's height is fixed by an assumed volume for each oxide, which the added thickness mostly repeats.", "note": "This is one small glass. Its step scatters from glass to glass by 0.6 to 1.2 V, depending on the layer, so only the mean of many is a prediction. A state's shares are as the DFT code divides it among the atoms, and another division would give other shares.", "zero_of_the_shifts": "The blank only adds HfO₂ to HfO₂, which should shift nothing, yet its vacuum step lies 0.26 ± 0.05 V from that of the stack with no layer, for an unknown cause. So the zero of these shifts is unsure by about that much, and those from the blank were mostly more negative than the measured ones.", "threshold_shift_of_all_cells_V": {"mean": -0.734, "standard_error": 0.084, "cells": 125, "mean_from_the_stack_with_no_layer": -0.454}, "r2SCAN": {"vacuum_step_hafnia_less_silica_eV": -0.405, "slab_gap_eV": 3.263, "highest_filled_state_shares": {"O": 0.61, "Si": 0.02, "Hf": 0.02, "Lu": 0.02, "Tl": 0.34}, "lowest_empty_state_shares": {"O": 0.34, "Si": 0.03, "Hf": 0.03, "Lu": 0.16, "Tl": 0.43}, "threshold_shift_V": -1.372, "largest_force_left_eV_per_angstrom": 1.085, "dopants": {"Lu": {"effective_coordination_number": 5.0, "oxygen_bond_angstrom": 2.168, "share_of_its_oxygens_on_Si": 0.3, "share_of_its_oxygens_on_Hf": 0.75}, "Tl": {"effective_coordination_number": 5.55, "oxygen_bond_angstrom": 2.764, "share_of_its_oxygens_on_Si": 0.65, "share_of_its_oxygens_on_Hf": 0.57}}, "Si_O_Si_bridges": 41, "oxygens_on_one_Si": 14, "O_O_bonds": 0}, "structure_from_the_learned_potentials": {"cell_angstrom": [10.5, 10.5, 30.0], "elements": "O O Si O Si Si Si O O O O Si O O O O O O O Si O Si O Si O Si Si O O Si O Si O O O O O Si O O Si O Si Si O O Si O O O O Si Si O O O Si O Si O O O O O O O O Si O Si Si O O O O O Hf O O Hf Hf Hf O O Hf O O O O O Hf O O Hf Hf Hf Hf O O O O O Hf O Hf O O O Hf O O O O O O O Hf Hf Hf Hf Hf O Hf Hf O O O O O O Hf O O Hf O O O Hf O O Hf O O O Lu O Tl Lu O Tl Lu O Tl O O O Lu Tl O O", "tags": "1010111001001001011010101001001001000011101110100000010011100111011000101121211111112112222112121211112112212112222211111121211111112111122111111111111111111111", "positions_angstrom": [[3.498, 1.131, 10.212], [4.858, 1.587, 7.917], [5.057, 7.018, 9.797], [4.294, 5.002, 6.996], [0.413, 1.9, 12.819], [2.509, 0.391, 11.288], [4.164, 8.062, 18.339], [9.667, 4.363, 6.4], [8.791, 8.791, 8.543], [1.977, 9.437, 10.759], [9.619, 6.216, 8.063], [8.195, 3.984, 7.021], [4.432, 6.16, 11.027], [8.882, 0.385, 5.449], [7.023, 5.058, 6.664], [9.927, 4.37, 10.603], [2.601, 3.229, 6.184], [5.139, 1.922, 13.765], [7.931, 2.443, 10.901], [2.325, 1.642, 6.285], [5.579, 9.639, 13.02], [7.65, 1.052, 6.294], [1.194, 3.853, 16.33], [9.894, 7.629, 8.8], [4.204, 10.206, 15.104], [5.708, 5.776, 7.252], [1.197, 8.036, 6.524], [8.796, 5.92, 13.038], [0.794, 8.129, 8.121], [0.125, 5.529, 6.969], [5.714, 8.41, 10.413], [8.999, 10.402, 8.549], [2.305, 1.253, 7.888], [3.812, 7.248, 13.43], [0.942, 1.291, 5.542], [7.701, 0.554, 7.846], [5.988, 5.991, 8.84], [3.509, 1.893, 8.795], [7.48, 10.177, 11.501], [6.955, 7.481, 12.367], [3.346, 6.259, 12.291], [0.524, 9.231, 5.671], [6.427, 8.939, 11.807], [4.622, 0.378, 13.687], [1.228, 1.725, 14.22], [8.339, 3.732, 8.617], [1.05, 8.231, 11.366], [3.242, 3.494, 8.804], [4.696, 9.592, 7.361], [5.389, 7.23, 6.591], [7.774, 2.646, 6.242], [4.857, 0.524, 6.659], [4.173, 8.086, 7.268], [7.433, 5.06, 10.902], [3.883, 7.493, 8.762], [3.593, 0.827, 5.676], [8.462, 3.915, 10.241], [2.018, 5.756, 17.9], [7.351, 5.837, 12.374], [1.544, 5.079, 7.629], [6.196, 0.616, 5.761], [9.446, 1.182, 12.62], [1.274, 1.39, 11.54], [10.332, 7.585, 10.389], [0.556, 6.672, 5.903], [9.364, 0.458, 10.011], [1.943, 6.81, 11.539], [10.387, 0.167, 6.029], [2.803, 8.039, 6.408], [2.924, 4.26, 7.399], [8.511, 0.948, 11.294], [10.269, 0.291, 7.639], [2.583, 2.68, 21.876], [8.431, 0.892, 21.759], [6.084, 4.402, 22.728], [0.664, 7.76, 20.343], [1.809, 6.148, 23.704], [5.021, 6.156, 21.277], [2.071, 2.358, 18.137], [1.495, 5.967, 19.837], [7.071, 6.376, 17.002], [1.853, 3.901, 14.383], [0.928, 5.645, 14.45], [7.81, 6.194, 20.283], [9.494, 0.899, 23.482], [3.204, 0.962, 20.025], [5.645, 7.404, 18.497], [6.082, 0.901, 22.735], [8.28, 2.649, 23.829], [3.138, 7.9, 23.666], [6.972, 6.154, 22.109], [9.122, 2.819, 18.391], [4.725, 2.584, 17.852], [1.809, 9.645, 23.708], [4.06, 7.893, 21.801], [6.972, 2.65, 22.11], [1.615, 2.648, 20.134], [8.278, 6.144, 23.825], [5.622, 5.751, 15.738], [2.02, 10.079, 18.081], [0.496, 1.048, 20.323], [0.409, 4.231, 20.273], [9.496, 4.4, 23.47], [3.228, 7.889, 19.688], [5.556, 3.91, 14.774], [3.134, 0.897, 23.656], [0.057, 2.641, 22.766], [8.22, 7.891, 17.996], [6.972, 9.651, 22.113], [8.516, 4.266, 21.723], [2.523, 6.121, 21.766], [8.277, 9.645, 23.835], [0.056, 6.147, 22.769], [0.056, 9.645, 22.778], [6.081, 7.901, 22.736], [0.769, 4.394, 24.542], [4.092, 4.42, 21.805], [4.136, 0.883, 21.901], [6.785, 9.289, 18.032], [8.796, 4.448, 19.659], [3.556, 0.824, 18.127], [10.014, 6.032, 18.826], [9.494, 7.9, 23.478], [9.127, 7.804, 19.778], [3.136, 4.401, 23.654], [6.539, 8.382, 16.183], [9.949, 9.602, 19.188], [2.496, 9.606, 21.792], [8.722, 6.019, 16.044], [4.989, 2.651, 21.35], [2.98, 4.017, 17.504], [5.0, 9.638, 21.322], [0.769, 0.9, 24.551], [6.834, 2.738, 17.889], [4.741, 9.693, 18.285], [7.235, 4.717, 18.212], [8.536, 8.037, 21.763], [1.808, 2.646, 23.702], [0.768, 7.894, 24.55], [7.423, 9.52, 20.031], [1.353, 9.684, 19.914], [3.059, 4.318, 19.778], [7.317, 2.704, 20.069], [7.336, 0.735, 17.885], [0.122, 5.51, 12.215], [3.329, 0.257, 12.662], [1.617, 9.555, 14.858], [8.833, 0.902, 19.659], [0.384, 3.523, 12.901], [5.169, 3.369, 11.273], [0.212, 5.738, 16.513], [6.848, 3.102, 15.942], [10.342, 1.484, 16.624], [3.521, 7.784, 16.903], [3.015, 4.747, 12.815], [0.409, 8.55, 12.766], [4.706, 7.986, 15.187], [8.905, 8.2, 14.407], [6.275, 4.91, 13.175], [3.635, 3.853, 15.538]]}, "structure_after_r2SCAN": {"cell_angstrom": [10.5, 10.5, 30.0], "elements": "O O Si O Si Si Si O O O O Si O O O O O O O Si O Si O Si O Si Si O O Si O Si O O O O O Si O O Si O Si Si O O Si O O O O Si Si O O O Si O Si O O O O O O O O Si O Si Si O O O O O Hf O O Hf Hf Hf O O Hf O O O O O Hf O O Hf Hf Hf Hf O O O O O Hf O Hf O O O Hf O O O O O O O Hf Hf Hf Hf Hf O Hf Hf O O O O O O Hf O O Hf O O O Hf O O Hf O O O Lu O Tl Lu O Tl Lu O Tl O O O Lu Tl O O", "tags": "1010111001001001011010101001001001000011101110100000010011100111011000101121211111112112222112121211112112212112222211111121211111112111122111111111111111111111", "positions_angstrom": [[3.527, 1.067, 10.181], [4.858, 1.587, 7.917], [5.069, 7.011, 9.777], [4.294, 5.002, 6.996], [0.49, 1.672, 12.745], [2.602, 0.206, 11.242], [4.543, 7.564, 17.99], [9.667, 4.363, 6.4], [8.791, 8.791, 8.543], [2.117, 9.252, 10.666], [9.619, 6.216, 8.063], [8.195, 3.984, 7.021], [4.488, 6.065, 10.943], [8.882, 0.385, 5.449], [7.023, 5.058, 6.664], [10.021, 4.209, 10.529], [2.601, 3.229, 6.184], [5.313, 1.654, 13.594], [7.962, 2.382, 10.933], [2.325, 1.642, 6.285], [5.586, 9.341, 13.216], [7.65, 1.052, 6.294], [1.491, 3.47, 16.08], [9.894, 7.629, 8.8], [4.181, 10.301, 15.27], [5.708, 5.776, 7.252], [1.197, 8.036, 6.524], [8.9, 5.824, 12.926], [0.794, 8.129, 8.121], [0.125, 5.529, 6.969], [5.725, 8.359, 10.472], [8.999, 10.402, 8.549], [2.305, 1.253, 7.888], [3.731, 7.032, 13.306], [0.942, 1.291, 5.542], [7.701, 0.554, 7.846], [5.988, 5.991, 8.84], [3.509, 1.893, 8.795], [7.417, 10.116, 11.605], [6.938, 7.325, 12.409], [3.34, 6.054, 12.117], [0.524, 9.231, 5.671], [6.426, 8.821, 11.895], [4.638, 0.17, 13.728], [1.405, 1.509, 14.07], [8.339, 3.732, 8.617], [1.134, 8.097, 11.293], [3.242, 3.494, 8.804], [4.696, 9.592, 7.361], [5.389, 7.23, 6.591], [7.774, 2.646, 6.242], [4.857, 0.524, 6.659], [4.173, 8.086, 7.268], [7.537, 5.027, 10.805], [3.883, 7.493, 8.762], [3.593, 0.827, 5.676], [8.529, 3.827, 10.224], [2.411, 5.272, 17.619], [7.452, 5.718, 12.295], [1.544, 5.079, 7.629], [6.196, 0.616, 5.761], [9.482, 1.025, 12.621], [1.298, 1.121, 11.454], [10.334, 7.566, 10.373], [0.556, 6.672, 5.903], [9.306, 0.385, 10.037], [1.962, 6.617, 11.358], [10.387, 0.167, 6.029], [2.803, 8.039, 6.408], [2.924, 4.26, 7.399], [8.488, 0.862, 11.342], [10.269, 0.291, 7.639], [2.952, 2.029, 21.45], [8.806, 0.265, 21.34], [6.442, 3.758, 22.308], [1.043, 7.141, 19.963], [2.167, 5.504, 23.285], [5.378, 5.514, 20.853], [2.445, 1.73, 17.608], [1.822, 5.305, 19.528], [7.44, 5.768, 16.837], [2.073, 3.578, 14.159], [1.176, 5.375, 14.262], [8.159, 5.564, 19.863], [9.852, 0.256, 23.063], [3.535, 0.305, 19.496], [6.008, 6.88, 18.153], [6.441, 0.258, 22.315], [8.638, 2.005, 23.409], [3.497, 7.256, 23.246], [7.33, 5.51, 21.69], [9.494, 2.202, 17.987], [5.072, 2.0, 17.37], [2.168, 9.002, 23.288], [4.438, 7.263, 21.402], [7.331, 2.007, 21.69], [2.076, 1.91, 19.656], [8.636, 5.5, 23.405], [5.945, 5.369, 15.523], [2.344, 9.448, 17.574], [0.863, 0.403, 19.895], [0.8, 3.526, 19.833], [9.854, 3.756, 23.05], [3.592, 7.393, 19.303], [5.848, 3.46, 14.53], [3.493, 0.254, 23.236], [0.416, 1.998, 22.346], [8.562, 7.323, 17.631], [7.331, 9.008, 21.693], [8.873, 3.634, 21.317], [2.896, 5.476, 21.355], [8.636, 9.002, 23.416], [0.415, 5.503, 22.349], [0.415, 9.002, 22.358], [6.44, 7.258, 22.317], [1.128, 3.751, 24.122], [4.464, 3.764, 21.402], [4.464, 0.234, 21.415], [7.131, 8.766, 17.69], [9.185, 3.776, 19.284], [3.855, 0.174, 17.297], [10.35, 5.418, 18.496], [9.853, 7.256, 23.058], [9.513, 7.212, 19.407], [3.495, 3.758, 23.234], [6.924, 8.011, 15.813], [10.359, 8.962, 18.741], [2.874, 8.987, 21.38], [9.023, 5.503, 15.764], [5.358, 2.008, 20.905], [3.309, 3.491, 17.191], [5.381, 8.993, 20.887], [1.127, 0.256, 24.132], [7.146, 2.116, 17.516], [5.104, 9.174, 17.931], [7.572, 4.073, 17.882], [8.881, 7.389, 21.355], [2.166, 2.003, 23.283], [1.126, 7.25, 24.13], [7.84, 8.941, 19.637], [1.793, 9.065, 19.465], [3.436, 3.67, 19.357], [7.688, 2.064, 19.655], [7.721, 0.161, 17.458], [0.239, 5.302, 12.162], [3.444, 0.036, 12.602], [1.935, 8.184, 14.917], [9.247, 0.286, 19.246], [0.471, 3.294, 12.782], [5.242, 3.335, 11.045], [0.503, 5.313, 16.333], [7.206, 2.66, 15.59], [10.704, 0.794, 16.229], [3.956, 7.269, 16.525], [3.097, 4.505, 12.522], [0.613, 8.404, 12.737], [5.224, 7.209, 14.873], [9.127, 7.98, 14.508], [6.396, 4.708, 13.017], [3.917, 3.547, 15.211]]}, "run_times": ["melt and quench of 2 cells with the learned potential PET-MAD, 64 runs (160 atoms): 1,968 to 5,215 s each on 4 vCPUs (AMD EPYC, Intel Xeon).", "r²SCAN relaxation, 125 runs (160 atoms): 128 to 1,288 s each on 16 vCPUs (AMD EPYC, Intel Xeon).", "HSE06 single point, 4 runs (160 atoms): 514 to 918 s each on 16 vCPUs (AMD EPYC, Intel Xeon)."]}